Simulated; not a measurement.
{"formula": "Hf4W2C3P3", "space_group": "C2/c", "property": "Bader charges", "method": {"name": "r²SCAN, with Bader's analysis of the density", "program": "our DFT code", "known_error": "In our tests on over 100 crystals, our DFT code's and VASP's mean charges of an element differed by 0.01 e in the median, and by about 0.3 e at most, in perchlorates, where our DFT code's match a calculation with all the electrons."}, "notes": ["A Bader charge is not an oxidation state: in a salt it's usually smaller, and in an alloy it also counts how the atoms share the space.", "Our own script averages the atoms' charges, and gives any maximum of the density on a bond between two like atoms of a non-metal or metalloid to those atoms.", "Electrons between the atoms, as in an electride, count as an atom's unless the density has a maximum there.", "The values leave out spin–orbit coupling."], "structure": {"cell": {"a": 9.977, "b": 5.779, "c": 12.189, "beta": 105.69}, "sites": [["Hf", "8f", 0.1189, 0.0805, 0.1063], ["Hf", "8f", 0.2135, 0.0846, 0.3937], ["W", "8f", 0.0578, 0.4138, 0.9116], ["C", "4c", 0.25, 0.25, 0], ["C", "8f", 0.0834, 0.2492, 0.5], ["P", "4e", 0, 0.8876, 0.25], ["P", "8f", 0.1535, 0.4298, 0.2507]], "relaxed_in": "r²SCAN", "starting_structure": "a calculated one from the Open Quantum Materials Database"}, "values": {"mean_charges_e": {"Hf": 1.88, "W": 1.24, "C": -1.96, "P": -1.38}, "mean_basin_volumes_Å3": {"Hf": 11.7, "W": 13.6, "C": 12.4, "P": 19.3}}, "ground_state": {"method": "r²SCAN", "program": "our DFT code", "energy_above_hull_meV_per_atom": 57, "magnetic_order": "none"}, "run_times": {"this_property": ["Our DFT code, r²SCAN single point with Bader charges (24 atoms, 288 k-points): 45 s on 16 vCPUs (Intel Xeon)."]}}